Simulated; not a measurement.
{"material": "amorphous SiO₂/largely crystalline HfO₂ with an oxide layer of 75% In and 25% Ca", "family": "dipole layers between amorphous silica and largely crystalline hafnia", "design": {"dopant": "Ca", "codopant": "In", "share": 75}, "added_cations_1e14_per_cm2": {"Ca": 1.81, "In": 5.44}, "method": "Learned potentials made this structure. NEP89 quenched the two films, and PET-MAD relaxed them, and then, with every mass set to 25 u, melted the middle of the stack at 5000 K, held it at 3200 K for 4.5 ps, cooled it to 1400 K in 9 ps and then to 100 K, and relaxed it. r²SCAN at 500 eV (PAW, Γ point, dipole correction) then relaxed it for up to 12 steps, towards 0.12 eV/Å. Atoms tagged 0 stayed where the potentials put them, and those tagged 2 moved as one body. The undoped stacks' and crystalline oxides' values were calculated beforehand in the DFT code, with the same PAW files. A threshold shift is the vacuum step of a blank, which is the same stack with a layer of HfO₂, less this stack's.", "check_against_measurements": "This method missed its check: for six elements, differences between mean shifts were 0.32 V off, where 0.25 was allowed and predicting no change gives 0.44. That supports a large change's direction, and not its size. The other quantities are unchecked. No measured shift was compared for Ca. No measured shift was compared for In.", "limits": "There is no silicon channel, gate metal or fixed charge, and the layer was put at the interface by hand. The potentials have no explicit long-range electrostatics. PET-MAD's energies favour large dipoles more than r²SCAN's do, so it probably exaggerates differences between layers. The slab's free faces can set its gap. The melt's height is fixed by an assumed volume for each oxide, which the added thickness mostly repeats.", "note": "This is one small glass. Its step scatters from glass to glass by 0.6 to 1.2 V, depending on the layer, so only the mean of many is a prediction. A state's shares are as the DFT code divides it among the atoms, and another division would give other shares.", "zero_of_the_shifts": "The blank only adds HfO₂ to HfO₂, which should shift nothing, yet its vacuum step lies 0.26 ± 0.05 V from that of the stack with no layer, for an unknown cause. So the zero of these shifts is unsure by about that much, and those from the blank were mostly more negative than the measured ones.", "threshold_shift_of_all_cells_V": {"mean": -0.485, "standard_error": 0.079, "cells": 127, "mean_from_the_stack_with_no_layer": -0.219}, "r2SCAN": {"vacuum_step_hafnia_less_silica_eV": -1.357, "slab_gap_eV": 3.437, "highest_filled_state_shares": {"O": 0.94, "Si": 0.01, "Hf": 0.02, "Ca": 0.0, "In": 0.02}, "lowest_empty_state_shares": {"O": 0.57, "Si": 0.03, "Hf": 0.06, "Ca": 0.02, "In": 0.32}, "threshold_shift_V": -0.434, "largest_force_left_eV_per_angstrom": 0.114, "dopants": {"Ca": {"effective_coordination_number": 4.7, "oxygen_bond_angstrom": 2.349, "share_of_its_oxygens_on_Si": 0.82, "share_of_its_oxygens_on_Hf": 0.27}, "In": {"effective_coordination_number": 4.86, "oxygen_bond_angstrom": 2.137, "share_of_its_oxygens_on_Si": 0.46, "share_of_its_oxygens_on_Hf": 0.58}}, "Si_O_Si_bridges": 40, "oxygens_on_one_Si": 16, "O_O_bonds": 0}, "structure_from_the_learned_potentials": {"cell_angstrom": [10.5, 10.5, 29.0], "elements": "O O Si O Si O Si O O O O Si O Si O O Si O O O O O O Si O O O O Si O O O Si Si Si O O Si O O Si O Si O O Si Si O O Si O Si Si O Si Si O O O O O O O O O O O Si O O Si Si Hf O O Hf O Hf Hf O O O O O O Hf O Hf O O O O O Hf Hf O Hf Hf O O Hf Hf O O Hf Hf Hf O O Hf O Hf O O O O O O Hf Hf O O O Hf O Hf O O O O O O O O O O O O Hf O O O Hf Hf Ca Ca In O In In In O In In O O O O O O O O O", "tags": "1110001100010010101011111100111101111010010011000101000010111001101101012222221122122222112122221221112112112121112222121212112111211111211211211111111111111111111", "positions_angstrom": [[6.925, 2.539, 10.485], [3.334, 5.169, 10.754], [1.654, 7.259, 11.611], [10.055, 2.446, 9.276], [4.059, 4.326, 6.326], [10.076, 6.903, 8.118], [2.808, 4.727, 12.261], [5.944, 2.156, 12.748], [9.13, 8.247, 6.24], [6.52, 6.773, 8.081], [8.006, 0.011, 6.172], [4.313, 8.69, 10.982], [5.602, 4.932, 6.26], [1.937, 6.441, 6.018], [1.149, 7.292, 10.059], [5.473, 0.71, 6.909], [4.478, 4.546, 14.735], [7.048, 4.171, 8.313], [4.39, 5.551, 16.031], [9.766, 10.467, 8.024], [9.013, 0.303, 10.482], [5.453, 7.935, 10.101], [3.532, 9.692, 9.953], [3.177, 0.763, 9.779], [4.917, 3.716, 9.637], [9.421, 8.571, 14.51], [3.003, 5.303, 5.48], [2.064, 6.485, 7.644], [7.855, 9.864, 11.098], [6.124, 4.466, 14.45], [1.969, 3.488, 9.54], [3.8, 5.276, 13.452], [3.913, 1.186, 6.753], [7.947, 9.199, 14.358], [6.494, 3.962, 9.826], [6.453, 0.092, 10.871], [1.501, 5.772, 12.327], [9.46, 9.825, 6.534], [7.009, 5.036, 10.932], [7.665, 1.368, 8.366], [1.809, 9.397, 6.276], [7.942, 8.334, 10.326], [6.841, 5.403, 7.258], [6.835, 9.361, 8.285], [8.033, 9.516, 12.669], [0.874, 2.531, 10.256], [6.793, 7.977, 9.14], [0.389, 10.054, 5.751], [3.007, 0.001, 6.043], [3.996, 9.61, 13.732], [3.948, 2.685, 6.034], [3.409, 4.24, 9.411], [1.074, 7.456, 8.479], [0.328, 6.162, 5.714], [9.141, 1.09, 9.041], [9.542, 6.713, 6.592], [2.567, 10.23, 13.223], [3.537, 4.511, 7.807], [4.324, 1.487, 10.68], [4.44, 0.416, 14.595], [0.606, 8.169, 12.417], [3.166, 1.264, 8.198], [1.465, 8.93, 7.839], [0.148, 3.065, 11.599], [4.877, 9.342, 12.377], [2.218, 7.992, 5.514], [0.462, 1.065, 13.217], [5.842, 1.562, 11.256], [8.254, 5.712, 6.478], [1.685, 1.107, 10.344], [6.946, 0.243, 7.415], [10.273, 2.512, 13.109], [9.922, 8.875, 23.082], [2.918, 2.378, 21.513], [8.167, 4.782, 23.509], [8.171, 0.968, 21.994], [9.916, 2.38, 21.51], [4.669, 0.968, 21.997], [4.702, 5.11, 18.159], [8.064, 1.137, 19.832], [2.919, 7.625, 21.497], [1.17, 10.02, 23.514], [8.364, 8.905, 19.052], [8.173, 10.024, 23.515], [9.92, 5.098, 21.694], [6.421, 8.876, 23.086], [6.419, 10.352, 21.705], [1.172, 6.213, 21.977], [9.857, 0.786, 17.813], [8.183, 3.606, 19.57], [4.667, 10.023, 23.52], [8.553, 5.033, 16.227], [9.925, 7.626, 21.494], [2.921, 3.631, 23.095], [6.42, 3.634, 23.09], [8.168, 2.338, 23.466], [3.027, 2.397, 19.389], [9.918, 3.632, 23.092], [9.922, 10.352, 21.698], [6.251, 1.26, 17.656], [4.729, 10.347, 18.191], [2.604, 1.703, 14.104], [4.672, 2.336, 23.47], [1.28, 5.877, 16.01], [6.496, 7.836, 19.257], [1.17, 0.967, 21.992], [9.777, 2.204, 19.333], [1.24, 6.422, 19.835], [1.17, 7.577, 23.453], [9.98, 7.84, 19.428], [1.17, 4.776, 23.51], [1.136, 5.333, 17.995], [2.683, 4.002, 18.218], [4.712, 3.652, 19.603], [6.42, 5.099, 21.689], [8.173, 7.583, 23.448], [6.415, 2.378, 21.51], [2.922, 5.096, 21.696], [2.954, 7.904, 19.364], [8.171, 6.216, 21.975], [2.939, 6.514, 17.9], [4.672, 4.78, 23.511], [4.685, 8.986, 19.702], [2.92, 8.874, 23.085], [1.162, 1.597, 19.862], [8.225, 5.116, 18.236], [1.166, 2.333, 23.467], [4.726, 6.441, 19.743], [8.122, 6.465, 19.866], [3.798, 8.242, 14.571], [6.422, 7.629, 21.496], [6.271, 9.132, 17.682], [10.269, 3.878, 18.233], [1.268, 8.779, 15.89], [9.885, 6.519, 17.978], [6.533, 6.442, 17.752], [4.674, 7.582, 23.448], [3.968, 3.044, 15.026], [6.438, 2.528, 19.322], [2.92, 10.35, 21.701], [6.413, 3.989, 17.815], [4.74, 1.153, 19.854], [4.671, 6.215, 21.976], [2.747, 7.502, 16.048], [9.013, 7.296, 12.285], [6.14, 1.782, 15.011], [1.306, 10.433, 17.307], [3.036, 1.009, 17.959], [7.345, 3.95, 12.685], [0.661, 9.636, 14.01], [10.169, 5.087, 14.888], [1.596, 1.006, 15.578], [7.094, 6.164, 15.302], [7.966, 10.407, 17.527], [7.676, 10.469, 15.326], [8.583, 5.593, 13.583], [0.581, 3.412, 14.223], [3.387, 8.902, 17.482], [6.87, 7.998, 14.509], [1.148, 8.958, 19.01], [8.687, 2.59, 13.381], [2.665, 3.152, 12.525], [3.193, 7.694, 11.586]]}, "structure_after_r2SCAN": {"cell_angstrom": [10.5, 10.5, 29.0], "elements": "O O Si O Si O Si O O O O Si O Si O O Si O O O O O O Si O O O O Si O O O Si Si Si O O Si O O Si O Si O O Si Si O O Si O Si Si O Si Si O O O O O O O O O O O Si O O Si Si Hf O O Hf O Hf Hf O O O O O O Hf O Hf O O O O O Hf Hf O Hf Hf O O Hf Hf O O Hf Hf Hf O O Hf O Hf O O O O O O Hf Hf O O O Hf O Hf O O O O O O O O O O O O Hf O O O Hf Hf Ca Ca In O In In In O In In O O O O O O O O O", "tags": "1110001100010010101011111100111101111010010011000101000010111001101101012222221122122222112122221221112112112121112222121212112111211111211211211111111111111111111", "positions_angstrom": [[6.956, 2.564, 10.457], [3.305, 5.245, 10.667], [1.708, 7.266, 11.589], [10.055, 2.446, 9.276], [4.059, 4.326, 6.326], [10.076, 6.903, 8.118], [2.882, 4.753, 12.185], [5.998, 2.125, 12.69], [9.13, 8.247, 6.24], [6.52, 6.773, 8.081], [8.006, 0.011, 6.172], [4.339, 8.703, 10.943], [5.602, 4.932, 6.26], [1.937, 6.441, 6.018], [1.156, 7.258, 10.056], [5.473, 0.71, 6.909], [4.655, 4.526, 14.555], [7.048, 4.171, 8.313], [4.615, 5.547, 15.832], [9.766, 10.467, 8.024], [9.071, 0.298, 10.469], [5.458, 7.921, 10.077], [3.536, 9.678, 9.909], [3.189, 0.753, 9.765], [4.905, 3.717, 9.663], [9.546, 8.528, 14.459], [3.003, 5.303, 5.48], [2.064, 6.485, 7.644], [7.908, 9.855, 11.052], [6.289, 4.432, 14.278], [1.973, 3.487, 9.519], [3.951, 5.279, 13.305], [3.913, 1.186, 6.753], [8.075, 9.137, 14.258], [6.483, 3.981, 9.813], [6.526, 0.1, 10.8], [1.572, 5.789, 12.356], [9.46, 9.825, 6.534], [7.013, 5.064, 10.893], [7.665, 1.368, 8.366], [1.809, 9.397, 6.276], [7.969, 8.329, 10.284], [6.841, 5.403, 7.258], [6.835, 9.361, 8.285], [8.14, 9.49, 12.598], [0.885, 2.528, 10.24], [6.793, 7.977, 9.14], [0.389, 10.054, 5.751], [3.007, 0.001, 6.043], [4.127, 9.659, 13.648], [3.948, 2.685, 6.034], [3.404, 4.242, 9.39], [1.074, 7.456, 8.479], [0.328, 6.162, 5.714], [9.141, 1.09, 9.041], [9.542, 6.713, 6.592], [2.7, 10.272, 13.134], [3.537, 4.511, 7.807], [4.367, 1.457, 10.638], [4.573, 0.414, 14.569], [0.669, 8.188, 12.374], [3.166, 1.264, 8.198], [1.465, 8.93, 7.839], [0.163, 3.09, 11.574], [4.972, 9.39, 12.276], [2.218, 7.992, 5.514], [0.51, 1.003, 13.058], [5.885, 1.546, 11.206], [8.254, 5.712, 6.478], [1.705, 1.112, 10.336], [6.946, 0.243, 7.415], [10.331, 2.446, 13.061], [10.193, 8.789, 22.788], [3.189, 2.292, 21.219], [8.438, 4.696, 23.215], [8.441, 0.881, 21.7], [10.187, 2.294, 21.216], [4.94, 0.881, 21.703], [4.927, 5.032, 17.916], [8.318, 1.051, 19.532], [3.189, 7.539, 21.203], [1.441, 9.933, 23.22], [8.635, 8.821, 18.769], [8.444, 9.938, 23.221], [10.191, 5.012, 21.4], [6.691, 8.79, 22.792], [6.689, 10.266, 21.411], [1.442, 6.127, 21.683], [10.105, 0.73, 17.56], [8.442, 3.516, 19.291], [4.937, 9.937, 23.226], [8.8, 4.939, 15.974], [10.196, 7.54, 21.2], [3.191, 3.545, 22.801], [6.69, 3.548, 22.796], [8.438, 2.252, 23.172], [3.293, 2.323, 19.099], [10.189, 3.546, 22.798], [10.192, 10.266, 21.404], [6.485, 1.209, 17.388], [4.98, 10.272, 17.911], [2.703, 1.739, 14.004], [4.942, 2.25, 23.176], [1.538, 5.812, 15.738], [6.76, 7.759, 18.974], [1.441, 0.88, 21.698], [10.044, 2.13, 19.053], [1.482, 6.334, 19.557], [1.44, 7.491, 23.159], [10.241, 7.749, 19.142], [1.441, 4.69, 23.216], [1.395, 5.256, 17.714], [2.958, 3.939, 17.944], [4.965, 3.579, 19.346], [6.691, 5.013, 21.395], [8.443, 7.497, 23.154], [6.686, 2.292, 21.216], [3.192, 5.01, 21.402], [3.217, 7.846, 19.108], [8.441, 6.13, 21.681], [3.172, 6.455, 17.664], [4.942, 4.694, 23.217], [4.949, 8.917, 19.438], [3.19, 8.788, 22.791], [1.434, 1.498, 19.559], [8.509, 5.024, 17.962], [1.436, 2.247, 23.173], [5.004, 6.372, 19.462], [8.396, 6.385, 19.575], [3.99, 8.241, 14.4], [6.693, 7.543, 21.202], [6.531, 9.063, 17.43], [10.54, 3.808, 17.991], [1.462, 8.715, 15.725], [10.155, 6.442, 17.681], [6.818, 6.384, 17.454], [4.944, 7.496, 23.154], [4.094, 3.056, 14.894], [6.688, 2.462, 19.045], [3.19, 10.264, 21.407], [6.655, 3.933, 17.555], [4.998, 1.078, 19.569], [4.941, 6.129, 21.682], [2.951, 7.451, 15.828], [9.085, 7.289, 12.145], [6.334, 1.769, 14.911], [1.551, 10.373, 17.135], [3.316, 0.964, 17.657], [7.492, 3.902, 12.562], [0.766, 9.652, 13.935], [10.397, 5.106, 14.62], [1.674, 0.966, 15.417], [7.281, 6.104, 15.172], [8.218, 10.362, 17.309], [7.812, 10.441, 15.171], [8.764, 5.548, 13.377], [0.706, 3.298, 14.162], [3.617, 8.846, 17.25], [7.012, 7.924, 14.36], [1.405, 8.896, 18.793], [8.751, 2.524, 13.374], [2.74, 3.179, 12.407], [3.239, 7.708, 11.572]]}, "run_times": ["melt and quench of 2 cells with the learned potential PET-MAD, 64 runs (163 atoms): 2,152 to 5,158 s each on 4 vCPUs (AMD EPYC, Intel Xeon).", "r²SCAN relaxation, 127 runs (163 atoms): 127 to 1,056 s each on 16 vCPUs (AMD EPYC, Intel Xeon).", "HSE06 single point, 4 runs (163 atoms): 449 to 488 s each on 16 vCPUs (AMD EPYC)."]}